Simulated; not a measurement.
{"formula": "Zr2Si", "space_group": "Pnma", "property": "Bader charges", "method": {"name": "r²SCAN, with Bader's analysis of the density", "program": "our DFT code", "known_error": "In our tests on over 100 crystals, our DFT code's and VASP's mean charges of an element differed by 0.01 e in the median, and by about 0.3 e at most, in perchlorates, where our DFT code's match a calculation with all the electrons."}, "notes": ["Sites are numbered by element in the order of the structure's list, and are given only where an element's atoms differ by 0.05 e or more.", "A Bader charge is not an oxidation state: in a salt it's usually smaller, and in an alloy it also counts how the atoms share the space.", "Our own script averages the atoms' charges, and gives any maximum of the density on a bond between two like atoms of a non-metal or metalloid to those atoms.", "Electrons between the atoms, as in an electride, count as an atom's unless the density has a maximum there."], "caution": "The crystal's structure or ground state is in some doubt; see the notes after the results.", "values": {"mean_charges_e": {"Zr": 1.02, "Si": -2.05}, "charges_of_unlike_sites_e": {"Zr1": 1.2, "Zr2": 0.84}, "mean_basin_volumes_Å3": {"Zr": 17.2, "Si": 25.2}}, "structure": {"cell": {"a": 7.122, "b": 3.869, "c": 8.649}, "sites": [["Zr", "4c", 0.0429, 0.25, 0.1664], ["Zr", "4c", 0.1355, 0.25, 0.5646], ["Si", "4c", 0.2428, 0.25, 0.8669]], "relaxed_in": "r²SCAN", "starting_structure": "a calculated one from the Open Quantum Materials Database"}, "ground_state": {"method": "r²SCAN", "program": "our DFT code", "energy_above_hull_meV_per_atom": 122, "magnetic_order": "antiferromagnetic", "kind_of_order_is_decided_in_this_method": false}, "notes_on_the_results": {"notes": ["The remaining notes are on the crystal's structure and ground state.", "The crystal's relaxation moved far from the starting structure.", "The crystal lies 122 meV per atom above another structure of this formula, a measured one (COD 2310931) in space group I4/mcm.", "The magnetic order is undecided, since the lowest states are too close to rank with confidence. DFT often gives a metal weak moments that the real one lacks, so this one's may not be real."]}, "run_times": {"this_property": ["Our DFT code, r²SCAN single point with Bader charges (12 atoms, 360 k-points, spin-polarised): 89 s on 16 vCPUs (Intel Xeon)."]}}